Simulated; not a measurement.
{"step": "H in the O vacancy → the vacancy + H on a nearby anion, in a cell of charge +1", "site": "a vacancy of O", "place": "5.1 Å into the amorphous Al₂O₃ from interface 2, amorphous In₃GaZn₂O₈ over amorphous Al₂O₃", "stack": "amorphous Al₂O₃ on amorphous In₃GaZn₂O₈", "series": ["the reactions of one O vacancy (at O234, a vacancy of O) in a stack of amorphous Al₂O₃ on amorphous In₃GaZn₂O₈, by the reagent", "the step H in the O vacancy → the vacancy + H on a nearby anion, in a cell of charge +1, at the O vacancy of amorphous Al₂O₃ in a stack of amorphous Al₂O₃ on amorphous In₃GaZn₂O₈, by its depth at interface 2, amorphous In₃GaZn₂O₈ over amorphous Al₂O₃", "H in the O vacancy → the vacancy + H on a nearby anion, in a cell of charge +1, at the vacancy that O234 leaves in a stack of amorphous Al₂O₃ on amorphous InGa₃Zn₂O₈, and in stacks made from the same glass, by the channel's share of In among In and Ga"], "model": "The clean cell has 270 atoms and is 11.0 × 11.0 Å in the plane. It repeats 15 Å of amorphous In₃GaZn₂O₈ and 12 Å of amorphous Al₂O₃, with no vacuum. The periodic stack has 15 Å of amorphous In₃GaZn₂O₈ and 12 Å of amorphous Al₂O₃, with two abrupt interfaces and no hydrogen. Both glasses were melted and quenched together, with walls to keep their cations from mixing, on the learned potential NEP89, and then annealed on the learned potential PET-MAD, while a restraint kept the layers from polarising along the normal. This one was chosen from 8 that r²SCAN relaxed, by their energies, gaps, built-in fields and odd coordinations. It was quenched as InGaZnO₄, and In then replaced half of the Ga, evenly in depth and on the sites with more neighbours. r²SCAN aged it by keeping whichever of 882 local disturbances lowered it, and relaxed its atoms and its period at a fixed area. The glass rearranged on that replacement, with atoms moving by up to 2.1 Å, so a site may have other neighbours than in the InGaZnO₄ stack. It is one model of many possible local structures.", "method": "Plane-wave PAW DFT in our DFT code, with waves that fade out about a cutoff of 510 eV and end at 561, the one k-point (¼, ¼, ¼) and 0.01 eV of Gaussian smearing. A model of springs sketched routes for this step, with its possible partners and the sides from which they meet. A learned potential followed those, and proposed 4 routes. The meta-GGA r²SCAN took a single point at each one's top, and relaxed the ends of the lowest 3, with all atoms free in a fixed lattice. It ran a climbing-image nudged elastic band of five inner images on 1 of them. That path dipped under an end, so it was run again from the dip. The screened hybrid HSE06 then relaxed that route's ends and band again. The values in the double range-separated hybrid HISS are single points on HSE06's structures. A charge's periodic images are removed by this study's own solution of Komsa and Pasquarello's model for layered dielectrics. A band edge is the bulk's in the same functional, lined up by the potential in its layer. Every functional's start, top and end were solved with a search for lower electronic states. This is one step at one site of one model, and another mechanism can be lower. The energies have no vibrations, tunnelling or temperature.", "known_errors": "Against 10 measured activation energies of H₂'s reaction with dangling bonds and of the H's loss, with zero-point terms, HSE06 was 0.35 eV off on average (16% of their size). That missed our marks, but beat predicting no change between like cases. The others' mean misses were: HISS 0.36 eV (17%), r²SCAN 0.39 eV (18%). At the Si and Ge of a channel, its barriers counted from H₂ in the gas were on average 0.33 eV too low (21%), and its energies to free an H atom 0.48 eV too high (18%). Some of the measured barriers count from H₂ dissolved in the oxide, which could move that first error by 0.1 eV (6%) either way. Those are all in Si, SiGe, SiC or SiO₂, and no other material's, passivant's or step's energy was checked. In 162 cases drawn at random, a wider search from another seed found a top over 0.1 eV lower in r²SCAN for 11, by up to 1.05 eV (65% of its barrier). In 124 cases, VASP's r²SCAN barrier on the same structures differed by 0.01 eV on average (0.9%).", "conventions": "The reaction energy is the end's less the start's. Each is this route's own local minimum, with the reactants or the products side by side, and their lowest form can lie well under it. Atoms keep their numbers in the clean stack, but for added ones and the site's own H, which follow those, and z runs across the layers. Each near atom is given in one periodic image, so a bond may cross the cell's edge. An IAO charge is an atom's charge in our DFT code's intrinsic atomic orbitals. This thin cell's gap is wider than the bulk's, so it can hold a carrier on atoms that it would leave in a thick layer.", "bonds_in_HSE06": {"broken": ["Al150–H271", "Al158–H271", "Al167–O200", "Al167–H271"], "formed": ["O79–Al174", "Al158–Al167", "Al184–O200", "O270–H271"]}, "barrier_eV": {"HSE06": 2.2, "HISS": 2.49, "r²SCAN": 2.21}, "reverse_barrier_eV": {"HSE06": 0.78, "HISS": 0.85, "r²SCAN": 0.66}, "reaction_energy_eV": {"HSE06": 1.41, "HISS": 1.64, "r²SCAN": 1.55}, "agreement_of_the_functionals": {"spread_of_the_barrier": "0.29 eV, or 13% of HSE06's barrier", "all_give_the_reaction_energy_one_sign": true}, "paths": {"HSE06": {"distance_along_it_angstrom": [0.0, 0.57, 1.37, 2.01, 2.43, 2.89, 3.31], "uncorrected_energy_eV": [0.0, 0.11, 0.96, 2.2, 1.8, 1.49, 1.41], "lengths_angstrom": {"O79–Al174": [2.3, 2.2, 2.11, 2.03, 1.95, 1.93, 1.94], "Al150–H271": [1.9, 1.86, 1.8, 1.84, 2.06, 2.35, 2.49], "Al158–Al167": [3.33, 3.31, 3.23, 2.99, 2.84, 2.77, 2.75], "Al158–H271": [1.8, 1.91, 2.43, 2.71, 2.96, 3.34, 3.59], "Al167–O200": [2.01, 2.38, 2.62, 2.73, 2.78, 2.82, 2.84], "Al167–H271": [1.83, 1.7, 1.62, 1.89, 2.14, 2.32, 2.41], "Al184–O200": [2.65, 2.34, 2.16, 2.12, 2.1, 2.09, 2.08], "O270–H271": [2.59, 2.47, 1.91, 1.25, 0.99, 0.97, 0.98]}}, "r²SCAN": {"distance_along_it_angstrom": [0.0, 0.46, 1.06, 1.54, 2.13, 2.79, 3.35], "uncorrected_energy_eV": [0.0, 0.05, 0.39, 1.11, 2.21, 1.72, 1.54], "lengths_angstrom": {"O79–Al174": [2.3, 2.23, 2.16, 2.1, 2.02, 1.94, 1.95], "Al150–H271": [1.89, 1.87, 1.79, 1.79, 1.85, 2.24, 2.49], "Al158–Al167": [3.32, 3.28, 3.34, 3.2, 2.98, 2.81, 2.75], "Al158–H271": [1.8, 1.85, 2.21, 2.5, 2.77, 3.23, 3.61], "Al167–O200": [2.03, 2.34, 2.52, 2.65, 2.76, 2.82, 2.84], "Al167–H271": [1.82, 1.72, 1.62, 1.62, 1.89, 2.24, 2.42], "Al184–O200": [2.65, 2.39, 2.22, 2.15, 2.12, 2.09, 2.08], "O270–H271": [2.59, 2.56, 2.23, 1.85, 1.24, 0.98, 0.98]}}}, "hydrogen's_vibrations_in_r²SCAN": {"moving_atoms_with_all_others_held": ["H271"], "harmonic_modes_per_cm": {"start": [790, 1202, 1600], "top": ["1086i", 955, 1547], "end": [826, 1077, 3326]}, "zero_point_energy_to_add_eV": {"barrier": {"H": -0.068, "D": -0.048}, "reverse_barrier": {"H": -0.169, "D": -0.12}, "reaction_energy": {"H": 0.101, "D": 0.072}}}, "rates": {"about": "Estimates as (kT/h) exp(−barrier/kT), with any zero-point term above, and with no entropy or tunnelling. They are for atoms that already lie as at that end, so the supply of a reactant isn't in them. A barrier under 0.15 eV has none, nor has a path with no top between its ends, or an end that is held or that lies over a dip. The isotope ratio is from the harmonic partition functions of the modes above. An error of 0.1 eV is a factor of 18 at 125 °C, and of 6 at 400 °C.", "forward at 125 °C": {"log10_per_second": {"HSE06": -14.1, "HISS": -17.7, "r²SCAN": -14.2}, "spread_in_decades": 3.6, "rate_over_that_with_D_for_every_moving_H": 1.9}, "forward at 400 °C": {"log10_per_second": {"HSE06": -2.8, "HISS": -5.0, "r²SCAN": -2.9}, "spread_in_decades": 2.2, "rate_over_that_with_D_for_every_moving_H": 1.6}, "reverse at 125 °C": {"log10_per_second": {"HSE06": 5.2, "HISS": 4.3, "r²SCAN": 6.7}, "spread_in_decades": 2.4, "rate_over_that_with_D_for_every_moving_H": 4.4}, "reverse at 400 °C": {"log10_per_second": {"HSE06": 8.6, "HISS": 8.0, "r²SCAN": 9.5}, "spread_in_decades": 1.5, "rate_over_that_with_D_for_every_moving_H": 2.5}}, "electrons_in_HSE06": {"gap of amorphous In₃GaZn₂O₈, eV": 2.26, "start": {"iao_charges": {"H271": -0.27, "Al167": 1.32, "Al158": 1.33, "Al150": 1.23, "O270": -0.89}}, "top": {"iao_charges": {"H271": 0.2, "Al167": 0.99, "Al158": 1.25, "Al150": 1.14, "O270": -0.81}, "localised orbitals over the valence edge of amorphous In₃GaZn₂O₈": [{"eV": 0.54, "spin": "both", "filling": 1.0, "largest_shares": {"H271": 0.23, "O270": 0.15, "Al167": 0.15, "Al158": 0.09}}, {"eV": 5.14, "spin": "both", "filling": 0.0, "largest_shares": {"Al158": 0.1, "H271": 0.07, "In12": 0.03, "Al167": 0.03}}]}, "end": {"iao_charges": {"H271": 0.4, "Al167": 0.94, "Al158": 1.11, "Al150": 1.07, "O270": -0.71}, "localised orbitals over the valence edge of amorphous In₃GaZn₂O₈": [{"eV": 0.83, "spin": "both", "filling": 1.0, "largest_shares": {"Al167": 0.27, "Al158": 0.19, "Al150": 0.12, "O236": 0.08}}]}}, "ends_in_HSE06": {"start": [{"atom": "H271", "bonds_angstrom": {"Al158": 1.795, "Al167": 1.831, "Al150": 1.901}, "bond_angles_degrees": [95.9, 129.5, 133.1]}, {"atom": "Al167", "bonds_angstrom": {"O213": 1.734, "O201": 1.756, "O220": 1.76, "H271": 1.831, "O200": 2.014}}, {"atom": "Al158", "bonds_angstrom": {"O236": 1.721, "O267": 1.754, "H271": 1.795, "O249": 1.798}, "bond_angles_degrees": [84.2, 106.0, 107.7, 111.7, 116.1, 126.8]}, {"atom": "Al150", "bonds_angstrom": {"O270": 1.813, "O233": 1.842, "O219": 1.883, "H271": 1.901, "O199": 1.965, "O236": 1.978}}, {"atom": "O270", "bonds_angstrom": {"Al157": 1.809, "Al174": 1.813, "Al150": 1.813}, "bond_angles_degrees": [96.0, 126.7, 130.2]}], "end": [{"atom": "H271", "bonds_angstrom": {"O270": 0.978}}, {"atom": "Al167", "bonds_angstrom": {"O201": 1.742, "O220": 1.797, "O213": 1.801, "Al158": 2.751}, "bond_angles_degrees": [74.9, 103.4, 105.7, 109.1, 122.6, 129.5]}, {"atom": "Al158", "bonds_angstrom": {"O236": 1.745, "O267": 1.773, "O249": 1.847, "Al167": 2.751}, "bond_angles_degrees": [94.9, 105.1, 105.3, 111.8, 113.1, 125.5]}, {"atom": "Al150", "bonds_angstrom": {"O219": 1.852, "O233": 1.869, "O199": 1.946, "O236": 1.959, "O270": 2.004}}, {"atom": "O270", "bonds_angstrom": {"H271": 0.978, "Al157": 1.938, "Al174": 2.001, "Al150": 2.004}, "bond_angles_degrees": [92.7, 93.5, 104.6, 107.8, 124.6, 128.0]}]}, "near_atoms_in_HSE06_angstrom": {"start": {"H271": [0.19, 1.02, 1.03], "O270": [-0.91, -0.52, -0.73], "Al150": [-1.55, 0.85, 0.28], "Al167": [1.8, 1.25, 0.19], "O213": [2.29, -0.14, -0.72], "O236": [-1.55, -0.32, 1.87], "Al174": [-0.59, -2.25, -0.29], "O196": [1.1, -2.38, 0.09], "Al158": [-0.27, 0.48, 2.68], "Al157": [-1.28, -0.84, -2.47], "O199": [-1.36, 2.46, -0.83], "O220": [1.38, 2.8, -0.54], "O201": [2.35, 1.31, 1.86], "O233": [-3.31, 0.35, 0.1], "Al189": [2.83, -1.75, -0.05], "O219": [-2.06, 2.24, 1.43], "O115": [0.25, -0.65, -3.35], "O217": [-1.79, -2.79, 0.9], "O262": [-2.35, 0.7, -2.58], "O98": [-1.19, -2.7, -1.97], "O267": [1.08, -0.26, 3.52], "O249": [-0.71, 1.98, 3.58], "Al145": [-2.72, 3.37, 0.05], "O79": [-0.28, -4.52, -0.11], "O200": [3.64, 1.93, -0.28], "Al141": [-4.19, 1.17, 1.5], "Al184": [-5.16, 3.05, -1.25]}, "top, those over 0.1 Å from the start": {"H271": [0.0, 0.0, 0.0], "Al167": [1.47, 1.15, 0.29], "O213": [2.37, -0.05, -0.63], "Al174": [-0.59, -2.42, -0.28], "O79": [-0.33, -4.42, -0.11], "O200": [3.94, 2.1, -0.41], "Al184": [-5.28, 2.98, -1.18]}, "end, those over 0.1 Å from the start": {"H271": [0.23, -0.46, -0.83], "O270": [-0.74, -0.57, -0.76], "Al150": [-1.44, 0.92, 0.38], "Al167": [1.41, 1.22, 0.44], "O213": [2.24, -0.01, -0.58], "Al174": [-0.62, -2.52, -0.31], "Al158": [-0.17, 0.54, 2.59], "Al157": [-1.32, -0.93, -2.57], "O201": [2.45, 1.37, 1.83], "O233": [-3.2, 0.33, 0.1], "O98": [-1.29, -2.69, -2.0], "O79": [-0.35, -4.43, -0.14], "O200": [3.96, 2.11, -0.42], "Al184": [-5.3, 2.95, -1.18]}}, "run_times": ["r²SCAN relaxation in our DFT code (270 atoms): 64 s on 16 vCPUs (AMD EPYC).", "r²SCAN single point with a search for lower states in our DFT code, 4 runs (270 atoms): 129 to 565 s each on 16 vCPUs (AMD EPYC, Intel Xeon).", "sketches of the reaction's routes from a model of springs: 4 s on 2 vCPUs (AMD EPYC).", "searches for saddles and their ends with a learned potential, and not DFT (270 atoms): 58 s on one shared H100.", "r²SCAN single point in our DFT code, 4 runs (270 atoms): 40 to 88 s each on 16 vCPUs (AMD EPYC, Intel Xeon).", "r²SCAN relaxation of a reaction's end in our DFT code, 8 runs (270 atoms): 106 to 382 s each on 16 vCPUs (AMD EPYC, Intel Xeon).", "r²SCAN elastic band in our DFT code, 2 runs (270 atoms): 774 to 1,416 s each on 16 vCPUs (AMD EPYC).", "HSE06 relaxation in our DFT code (270 atoms): 32 s on one H200.", "HSE06 single point with a search for lower states in our DFT code (270 atoms): 598 s on 32 vCPUs (AMD EPYC).", "HSE06 relaxation of a reaction's end in our DFT code, 2 runs (270 atoms): 17 to 18 s each on one H200.", "HSE06 elastic band in our DFT code (270 atoms): 108 s on one H200.", "HSE06 single point with a search for lower states in our DFT code, 3 runs (270 atoms): 45 to 49 s each on one H200.", "HISS single point with a search for lower states in our DFT code, 3 runs (270 atoms): 55 to 68 s each on one H200.", "HISS single point with a search for lower states in our DFT code (270 atoms): 909 s on 32 vCPUs (Intel Xeon).", "r²SCAN displacements of hydrogen in our DFT code, 3 runs (270 atoms): 177 to 416 s each on 16 vCPUs (AMD EPYC, Intel Xeon)."]}